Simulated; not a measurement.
{"formula": "La3Al3Si", "space_group": "Imm2", "property": "magnetic ground state among collinear orders", "method": {"name": "r²SCAN", "program": "dft", "known_error": "On metals with no moment on V to Ni or in an f shell in our tests, it told rightly whether a magnet has a net moment or is an antiferromagnet in 4 of 7, gave moments to 7 of 18 that have no magnetic order, and made weak magnets' moments several times too large. Its competing phases and elements may have used any of our builds. Put on one zero, their energies agreed within 0.13 meV per atom in nine of ten, but about one magnetic run in fifty ended in another state."}, "notes": ["The moments are spins alone, and a site's is that within a sphere whose radius is about 0.4 of its atom's shortest bond.", "A label such as La1 counts that element's sites, in the structure's order.", "The polarisation is averaged over about 0.1 eV."], "caution": "Some of these results are doubtful; see the notes after them.", "values": {"magnetic_order": "ferromagnetic", "kind_of_order_is_decided_in_this_method": false, "net_moment_μB_per_formula_unit": 1.14, "magnetisation_T": 0.07, "site_moments_μB": {"La1": 0.16, "La2": 0.2}, "spin_polarisation_at_fermi_level_percent": 35, "list_of_orders": [{"order": "parallel spins", "energy_meV_per_magnetic_atom": 0}, {"order": "spins opposed in all of the La1–La2 pairs at 7.19 Å (0.2 μB on only half of the La)", "energy_meV_per_magnetic_atom": 1.6}, {"order": "no moments", "energy_meV_per_magnetic_atom": 17.9}]}, "structure": {"cell": {"a": 4.296, "b": 4.544, "c": 19.422}, "sites": [["La", "2a", 0, 0, 0], ["La", "2a", 0, 0, 0.3703], ["La", "2b", 0, 0.5, 0.6801], ["Al", "2a", 0, 0, 0.548], ["Al", "2a", 0, 0, 0.8192], ["Al", "2b", 0, 0.5, 0.2463], ["Si", "2b", 0, 0.5, 0.119]], "relaxed_in": "r²SCAN", "starting_structure": "a calculated one from the Alexandria database"}, "ground_state": {"method": "r²SCAN", "program": "dft", "energy_above_hull_meV_per_atom": 43}, "notes_on_the_results": {"notes": ["By their coarse meshes of k-points, the list's energies can be several meV off.", "The magnetic order is undecided, since the lowest states are too close to rank with confidence. One of them has opposed spins and no net moment, and the values are for another. DFT often gives a metal weak moments that the real one lacks, so this one's may not be real.", "No state is clearly lower than this one, of those found from 12 collinear starts. The list's distances and energies, per magnetic atom, are from rougher runs with fewer k-points, on the structure relaxed from parallel spins. One rougher run, whose opposed spins are slight within the atomic spheres, ended 1.5 meV per magnetic atom above parallel spins, and isn't counted among the other states. The atoms that count as magnetic here are 2/3 of the La."]}}